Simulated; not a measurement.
{"formula": "BiOI", "space_group": "P4/nmm", "property": "the band gap as a Kohn–Sham gap plus an explicit derivative discontinuity", "method": {"name": "the GLLB-SC potential, starting from the crystal as relaxed in r²SCAN+rVV10", "program": "GPAW 26.7.0", "run_in": "GLLB-SC", "in_general": "Kuisma and colleagues' potential (2010) models exact exchange, and jumps when an electron is added. It runs self-consistently on the ground state's structure, in any antiferromagnetic order, without spin–orbit coupling. Against measured gaps (Tran and Blaha's list, 2017), at measured cells, ours err by 0.35 eV without bias for 29 common s–p semiconductors. They average 0.8 eV too high for 19 wide-gap insulators, and 0.9 too low for four copper(I) compounds. GPAW gives the levels and the discontinuity, and our own scripts find the band edges. Any check in JDFTx uses pseudopotentials from an atomic solver of our own, since it can't read GPAW's files."}, "structure": {"origin_choice": 2, "cell": {"a": 3.99, "c": 9.239}, "sites": [["Bi", "2c", 0.25, 0.25, 0.1319], ["O", "2a", 0.75, 0.25, 0], ["I", "2c", 0.25, 0.25, 0.6689]], "relaxed_in": "r²SCAN+rVV10", "starting_structure": "a measured one from the Crystallography Open Database"}, "values": {"band_gap_in_GLLB-SC_in_eV": 3.03, "excess_of_the_least_direct_gap_over_the_band_gap_in_GLLB-SC_in_eV": 0.26}, "notes_on_the_results": {"notes": ["Band gap in GLLB-SC, by GPAW, on the structure that r²SCAN+rVV10 gave: 3.03 eV, indirect, from a point near k = (0.42, 0, 0.5) to Z. The least direct gap is 3.29 eV, at Z. Here k is in the reciprocal axes of the conventional cell.", "The Kohn–Sham levels lie 2.15 eV apart, and the derivative discontinuity raises the empty ones by 0.88 eV.", "Band gap in r²SCAN+rVV10 itself, by our DFT code in the ground state: 1.90 eV, indirect, from a point near k = (0.42, 0, 0.5) to Z."]}, "run_times": {"this_calculation": ["GPAW, GLLB-SC ground state and band-edge search (6 atoms, 64 k-points): 47 s on 16 vCPUs (AMD EPYC)."]}}